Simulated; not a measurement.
{"formula": "Cs2HgO2", "space_group": "I4/mmm", "property": "spin–orbit splittings at the band edges", "method": {"name": "r²SCAN with spin–orbit coupling", "program": "dft", "known_error": "In our tests on 11 semiconductors with no atom heavier than tellurium, r²SCAN's split-off energies were typically 5% under the measured ones (in Carrier and Wei, arXiv:cond-mat/0403409), while its gaps are usually too narrow, and its spin splittings have had only one test against measurement (Sakano et al., arXiv:1205.3005)."}, "notes": ["The bands, and so the gap, were made self-consistent with spin–orbit coupling, with no atom moved.", "The crystal has an inversion, which with time reversal keeps every level twofold, so no band's spins are split.", "Coordinates of k are in the reciprocal axes of the conventional cell.", "The remaining notes are on the crystal's structure and ground state.", "The gap in r²SCAN+rVV10 is typically 20 to 30% too narrow, by our tests."], "values": {"r²SCAN_gap_without_the_coupling_eV": 2.53, "r²SCAN_gap_with_the_coupling_eV": 2.51, "valence_top_at": "zone-boundary point k = (0.5, 0.5, 0)", "conduction_bottom_at": "near k = (0.42, 0, 0)", "valence_spin_splitting_meV": 0, "valence_spin_splitting_coefficient_α_eV_Å": 0, "conduction_spin_splitting_meV": 0, "conduction_spin_splitting_coefficient_α_eV_Å": 0}, "structure": {"cell": {"a": 4.347, "c": 14.501}, "sites": [["Cs", "4e", 0, 0, 0.3355], ["Hg", "2a", 0, 0, 0], ["O", "4e", 0, 0, 0.1354]], "relaxed_in": "r²SCAN+rVV10", "starting_structure": "a measured one from the Crystallography Open Database"}, "ground_state": {"method": "r²SCAN+rVV10", "program": "dft", "energy_above_hull_meV_per_atom": 0, "magnetic_order": "none"}, "notes_on_the_results": {"notes": ["Without the coupling, neither edge is a threefold level that lies clear of the other bands, so no split-off energy is given."]}, "run_times": {"this_property": ["r²SCAN single point, 2 runs (5 atoms): 4 s (64 k-points) and 6 s (288 k-points) on 4 vCPUs (AMD EPYC).", "r²SCAN single point with band energies, 2 runs (5 atoms, 64 k-points): 6 s (bands at 11 k-points) and 7 s (bands at 54 k-points) on 4 vCPUs (AMD EPYC).", "r²SCAN+SOC single point with band energies (5 atoms, 64 k-points, with a search for the band edges over many further k-points): 4 s on 16 vCPUs (AMD EPYC).", "Together these used 2.6 vCPU-minutes."]}}